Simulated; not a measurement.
{"material": "amorphous Al₀.₆P₀.₄O₁.₃₈N₀.₃₅ on GaN", "family": "amorphous insulators on GaN and silicon carbide", "design": {"channel": "GaN", "host": "Al", "guest": "P", "share": 0.4, "nitrogen": 0.2}, "what": "one cell of amorphous Al₀.₆P₀.₄O₁.₃₈N₀.₃₅", "formula": "Al27N15O63P18", "method": "Quenched from the melt with the learned potential PET-MAD, which also gave the vibrations, and relaxed with its cell in r²SCAN (our DFT code). The gap with vibrations is from one snapshot, so its difference from the gap at rest is noisy. A gap is at Γ. It passes over one filled level for every 20 anions, and up to as many empty ones that are spread over fewer than ten atoms. The optical permittivity is from r²SCAN in VASP.", "check_against_measurements": {"summary": "Barriers for holes were compared with 18 photoemission values from three groups, mostly of simple oxides on GaN. A change of insulator within one group's values was 0.63 eV off, against 1.03 eV for predicting no change, but among the metal oxides alone it was hardly better than predicting no change. Barriers for electrons failed the same check (1.6 eV off, no better than no change), and oxynitrides, the interface's own dipole and the other properties are unchecked.", "properties": {"barrier for holes": {"bar": "missed, with an error in a change of 0.63 eV, where 0.5 was allowed and predicting no change gives 1.03", "least_change_taken_as_resolved": "0.65 eV"}}, "failed": {"barrier for electrons": "an error in a change of 1.63 eV, against a bar of 0.50 and 1.60 for predicting no change"}}, "known_limit": "Against 12 measured cases on GaN and SiC, ten of this method's conduction edges were within about 0.8 eV, as often high as low. MgO's was about 3 eV too low, and that of an oxide of Al and Ti 1.5 eV too high. So a change in the barrier for electrons between insulators was no better than predicting none.", "caveats": ["By our own rule, a cell is partly crystallised if its cations' strongest Bragg peak is over half a perfect crystal's. Glassy ones have 0.15 to 0.4 of it, and some lie between.", "The hybrid's gaps of these glasses can miss those of real films by about 2 eV either way. Silica's is 9.9 eV against a measured 8.9 (Afanas'ev and Stesmans, 2000), and MgO's barriers on GaN are 2.3 eV for holes and 0.1 for electrons, against a measured 1.2 and 2.8 (Supardan and colleagues, 2019)."], "quench_ps": 13.8, "partly_crystallised": false, "density_g_cm3": 2.49, "optical_permittivity_zz": 2.504, "gap_ev": {"r2scan": 4.114, "hse06": 5.161, "dielectric_dependent_pbe0": 7.351, "dielectric_dependent_pbe0_with_vibrations": 7.521}, "cations": {"Al": {"anions_around": 4.222, "median_bond_angstrom": 1.808}, "P": {"anions_around": 3.889, "median_bond_angstrom": 1.542}}, "largest_force_left_ev_angstrom": 0.026, "structure_from_learned_potential": {"lattice_angstrom": [[11.885, 0.0, 0.0], [0.0, 11.885, 0.0], [0.0, 0.0, 11.885]], "sites_fractional": [["O", 0.0342, 0.6433, 0.209], ["O", 0.5643, 0.9478, 0.8239], ["O", 0.8122, 0.3825, 0.7484], ["P", 0.4942, 0.8639, 0.888], ["P", 0.4504, 0.7245, 0.7056], ["Al", 0.7805, 0.865, 0.3843], ["Al", 0.1874, 0.5699, 0.9432], ["O", 0.0185, 0.2514, 0.0232], ["N", 0.6677, 0.1472, 0.2961], ["O", 0.1495, 0.4492, 0.4448], ["Al", 0.2531, 0.3762, 0.5239], ["Al", 0.9035, 0.1058, 0.7409], ["P", 0.3657, 0.0264, 0.318], ["P", 0.2656, 0.2127, 0.1691], ["O", 0.9709, 0.1187, 0.8781], ["O", 0.98, 0.8355, 0.8559], ["Al", 0.8475, 0.5498, 0.484], ["O", 0.3627, 0.885, 0.881], ["Al", 0.1135, 0.3241, 0.3557], ["O", 0.8304, 0.1546, 0.1339], ["O", 0.8657, 0.1338, 0.4277], ["Al", 0.0175, 0.3836, 0.0879], ["Al", 0.4628, 0.8884, 0.1352], ["O", 0.4286, 0.7266, 0.146], ["Al", 0.2471, 0.6772, 0.7098], ["P", 0.2982, 0.9848, 0.9495], ["Al", 0.0325, 0.7486, 0.5754], ["O", 0.5577, 0.5473, 0.3043], ["O", 0.0922, 0.8627, 0.5041], ["O", 0.7995, 0.2806, 0.9372], ["O", 0.7616, 0.1087, 0.7642], ["O", 0.2268, 0.1806, 0.0538], ["Al", 0.8732, 0.1598, 0.9897], ["O", 0.1712, 0.2318, 0.25], ["O", 0.3453, 0.1201, 0.2239], ["N", 0.3923, 0.603, 0.7083], ["O", 0.6264, 0.3409, 0.8274], ["Al", 0.9355, 0.3583, 0.6699], ["O", 0.1915, 0.2357, 0.8255], ["N", 0.0624, 0.5203, 0.0254], ["N", 0.3427, 0.3283, 0.1674], ["O", 0.979, 0.9301, 0.0822], ["Al", 0.4281, 0.5504, 0.3797], ["Al", 0.727, 0.0335, 0.1234], ["P", 0.018, 0.6365, 0.0793], ["P", 0.7517, 0.3679, 0.8601], ["O", 0.7639, 0.0313, 0.9811], ["P", 0.8922, 0.4143, 0.2602], ["O", 0.3722, 0.4536, 0.484], ["O", 0.3346, 0.5859, 0.271], ["O", 0.8184, 0.9868, 0.249], ["O", 0.0853, 0.7337, 0.0283], ["O", 0.8883, 0.6498, 0.0575], ["O", 0.3489, 0.7995, 0.6797], ["P", 0.0196, 0.9516, 0.4452], ["O", 0.7336, 0.7406, 0.4503], ["P", 0.4237, 0.3785, 0.0797], ["Al", 0.0576, 0.8758, 0.9738], ["P", 0.5871, 0.5001, 0.1903], ["O", 0.8715, 0.7888, 0.2808], ["O", 0.7509, 0.4825, 0.9207], ["O", 0.281, 0.1174, 0.6401], ["N", 0.4721, 0.3388, 0.9711], ["O", 0.3486, 0.0866, 0.8884], ["O", 0.2788, 0.0312, 0.4083], ["Al", 0.4427, 0.5208, 0.5988], ["O", 0.7822, 0.8774, 0.7939], ["O", 0.3501, 0.9655, 0.0652], ["O", 0.5518, 0.4298, 0.6365], ["N", 0.9401, 0.2101, 0.6298], ["O", 0.0511, 0.3848, 0.7623], ["O", 0.2031, 0.6716, 0.8458], ["P", 0.1749, 0.3617, 0.7844], ["O", 0.3803, 0.9123, 0.2663], ["N", 0.5884, 0.9768, 0.1844], ["O", 0.8632, 0.4283, 0.1257], ["Al", 0.7949, 0.5377, 0.0485], ["Al", 0.0716, 0.5431, 0.5258], ["O", 0.8175, 0.3105, 0.2961], ["O", 0.6117, 0.3738, 0.2011], ["Al", 0.6671, 0.2953, 0.3204], ["O", 0.4442, 0.2519, 0.7788], ["O", 0.6536, 0.9479, 0.3941], ["N", 0.0211, 0.386, 0.2447], ["O", 0.4966, 0.6168, 0.491], ["O", 0.8961, 0.9195, 0.4662], ["Al", 0.706, 0.0033, 0.8445], ["Al", 0.2142, 0.115, 0.514], ["O", 0.2247, 0.2525, 0.4561], ["P", 0.3709, 0.6148, 0.1489], ["Al", 0.929, 0.658, 0.3094], ["Al", 0.1084, 0.1483, 0.9475], ["Al", 0.6298, 0.6805, 0.5289], ["N", 0.1654, 0.9888, 0.9414], ["O", 0.0425, 0.9496, 0.3172], ["N", 0.6403, 0.3488, 0.4558], ["P", 0.9633, 0.1744, 0.5026], ["Al", 0.9412, 0.9072, 0.2161], ["O", 0.2831, 0.5896, 0.0621], ["N", 0.4666, 0.5065, 0.1163], ["Al", 0.8248, 0.141, 0.284], ["N", 0.7143, 0.5457, 0.5585], ["N", 0.8518, 0.5221, 0.3294], ["O", 0.6753, 0.5681, 0.1303], ["O", 0.9481, 0.9713, 0.6984], ["O", 0.4969, 0.7449, 0.8321], ["Al", 0.3231, 0.1635, 0.7669], ["P", 0.6023, 0.0309, 0.3085], ["O", 0.5791, 0.1551, 0.9224], ["O", 0.5352, 0.8503, 0.0065], ["O", 0.2424, 0.374, 0.6726], ["P", 0.53, 0.2579, 0.8751], ["O", 0.4822, 0.0641, 0.3675], ["O", 0.9445, 0.4693, 0.5693], ["P", 0.9044, 0.8638, 0.7562], ["P", 0.6442, 0.4344, 0.5476], ["O", 0.0052, 0.2801, 0.4432], ["O", 0.9685, 0.6509, 0.4607], ["N", 0.1398, 0.6458, 0.6079], ["O", 0.2234, 0.4368, 0.8753], ["O", 0.5599, 0.7485, 0.6409], ["O", 0.919, 0.7688, 0.6676], ["N", 0.0597, 0.0738, 0.4959]]}, "structure_after_r2scan": {"lattice_angstrom": [[11.906, -0.281, -0.108], [-0.281, 11.859, 0.182], [-0.108, 0.182, 11.84]], "sites_fractional": [["O", 0.0356, 0.6424, 0.208], ["O", 0.5629, 0.9478, 0.8198], ["O", 0.8154, 0.3807, 0.743], ["P", 0.4867, 0.8674, 0.8882], ["P", 0.458, 0.7191, 0.7108], ["Al", 0.7781, 0.8688, 0.3766], ["Al", 0.1904, 0.5693, 0.9428], ["O", 0.0173, 0.2509, 0.0223], ["N", 0.6647, 0.1487, 0.3005], ["O", 0.1521, 0.4528, 0.4429], ["Al", 0.2524, 0.3791, 0.5248], ["Al", 0.9033, 0.1002, 0.7404], ["P", 0.3599, 0.0242, 0.3209], ["P", 0.2624, 0.2121, 0.1686], ["O", 0.968, 0.1156, 0.8794], ["O", 0.9744, 0.8282, 0.8593], ["Al", 0.8509, 0.5408, 0.48], ["O", 0.3574, 0.8896, 0.8753], ["Al", 0.1159, 0.3266, 0.3522], ["O", 0.8233, 0.152, 0.1309], ["O", 0.866, 0.1293, 0.4258], ["Al", 0.0149, 0.3834, 0.0846], ["Al", 0.4527, 0.8897, 0.1387], ["O", 0.4272, 0.7299, 0.1528], ["Al", 0.253, 0.6753, 0.7072], ["P", 0.2934, 0.9841, 0.9467], ["Al", 0.0332, 0.7458, 0.5749], ["O", 0.564, 0.5591, 0.3044], ["O", 0.091, 0.8652, 0.5027], ["O", 0.8041, 0.2781, 0.9329], ["O", 0.7622, 0.0984, 0.7611], ["O", 0.2192, 0.1728, 0.0565], ["Al", 0.873, 0.1577, 0.9888], ["O", 0.171, 0.2347, 0.2487], ["O", 0.3401, 0.1201, 0.2259], ["N", 0.3942, 0.5974, 0.7121], ["O", 0.6313, 0.3371, 0.8234], ["Al", 0.9365, 0.3528, 0.6678], ["O", 0.1907, 0.2354, 0.8277], ["N", 0.0624, 0.5243, 0.0234], ["N", 0.3442, 0.3257, 0.1571], ["O", 0.9783, 0.9375, 0.0788], ["Al", 0.4365, 0.5541, 0.3831], ["Al", 0.7176, 0.0298, 0.1195], ["P", 0.0217, 0.6386, 0.0772], ["P", 0.7567, 0.3666, 0.8558], ["O", 0.7581, 0.0224, 0.9791], ["P", 0.8937, 0.4137, 0.2569], ["O", 0.3756, 0.455, 0.487], ["O", 0.3375, 0.5792, 0.2751], ["O", 0.8118, 0.983, 0.2486], ["O", 0.0905, 0.7409, 0.0302], ["O", 0.8929, 0.6508, 0.0519], ["O", 0.3633, 0.7956, 0.6736], ["P", 0.0184, 0.9535, 0.4437], ["O", 0.7299, 0.745, 0.4452], ["P", 0.424, 0.3874, 0.0732], ["Al", 0.0532, 0.878, 0.9745], ["P", 0.5895, 0.5061, 0.1937], ["O", 0.8725, 0.7891, 0.2763], ["O", 0.7594, 0.4806, 0.9146], ["O", 0.2791, 0.1226, 0.6429], ["N", 0.4825, 0.3644, 0.9658], ["O", 0.349, 0.0905, 0.8927], ["O", 0.2772, 0.0316, 0.4133], ["Al", 0.4469, 0.52, 0.6035], ["O", 0.7807, 0.8642, 0.789], ["O", 0.339, 0.9579, 0.0647], ["O", 0.5541, 0.4293, 0.6373], ["N", 0.9404, 0.2058, 0.6278], ["O", 0.0506, 0.3799, 0.7638], ["O", 0.2096, 0.672, 0.8433], ["P", 0.1742, 0.3617, 0.7863], ["O", 0.3672, 0.9114, 0.2692], ["N", 0.5796, 0.9792, 0.1872], ["O", 0.8619, 0.4274, 0.1226], ["Al", 0.7958, 0.5375, 0.0443], ["Al", 0.0751, 0.5439, 0.5203], ["O", 0.8176, 0.3078, 0.2956], ["O", 0.6099, 0.3808, 0.2125], ["Al", 0.6682, 0.2958, 0.3264], ["O", 0.442, 0.2594, 0.7853], ["O", 0.6507, 0.9466, 0.3953], ["N", 0.0208, 0.3861, 0.2416], ["O", 0.5049, 0.6189, 0.4959], ["O", 0.8954, 0.9175, 0.4639], ["Al", 0.7103, 0.9868, 0.8398], ["Al", 0.2148, 0.1175, 0.5139], ["O", 0.2257, 0.2567, 0.4549], ["P", 0.3727, 0.6136, 0.1529], ["Al", 0.9302, 0.6603, 0.3047], ["Al", 0.1054, 0.1462, 0.9487], ["Al", 0.6396, 0.6812, 0.5369], ["N", 0.1618, 0.9888, 0.9327], ["O", 0.0398, 0.9587, 0.3152], ["N", 0.6469, 0.3454, 0.4632], ["P", 0.9643, 0.1723, 0.5013], ["Al", 0.9379, 0.9135, 0.2128], ["O", 0.2846, 0.588, 0.0645], ["N", 0.4674, 0.5126, 0.1212], ["Al", 0.8189, 0.1423, 0.2829], ["N", 0.7216, 0.5457, 0.5585], ["N", 0.8546, 0.5189, 0.3251], ["O", 0.6797, 0.569, 0.1259], ["O", 0.9483, 0.9684, 0.7001], ["O", 0.4905, 0.7456, 0.8411], ["Al", 0.3205, 0.1684, 0.7705], ["P", 0.5979, 0.0306, 0.3115], ["O", 0.5675, 0.1684, 0.9461], ["O", 0.5254, 0.8603, 0.009], ["O", 0.2399, 0.3778, 0.6742], ["P", 0.5279, 0.2676, 0.8834], ["O", 0.4794, 0.0596, 0.3692], ["O", 0.9489, 0.4627, 0.5638], ["P", 0.9039, 0.8564, 0.7548], ["P", 0.6469, 0.4338, 0.5506], ["O", 0.0083, 0.2797, 0.4411], ["O", 0.9694, 0.6505, 0.4578], ["N", 0.1417, 0.6471, 0.6059], ["O", 0.2223, 0.4366, 0.878], ["O", 0.5739, 0.7371, 0.6562], ["O", 0.9211, 0.7644, 0.6674], ["N", 0.0594, 0.0751, 0.4967]]}, "run_times": ["r²SCAN and HSE06 on the channel's crystal in our DFT code (4 atoms): 11 s on 16 vCPUs (Intel Xeon).", "melt, quench and vibrations of the glass with PET-MAD, 6 runs (123 atoms): 1,930 to 3,199 s each on 4 vCPUs (AMD EPYC).", "r²SCAN relaxation of the glass in our DFT code, 4 runs (123 atoms): 199 to 381 s each on 16 vCPUs (Intel Xeon).", "levels of the glass in our DFT code, once with HSE06 and twice with dielectric-dependent PBE0, 4 runs (123 atoms): 286 to 351 s each on 16 vCPUs (Intel Xeon).", "r²SCAN relaxation of the glass in our DFT code, with no result, 2 runs: 347 to 522 s each on 16 vCPUs (Intel Xeon).", "melt and quench of the insulator on the channel with PET-MAD, 10 runs (299 atoms): 943 to 1,891 s each on 16 vCPUs (AMD EPYC, Intel Xeon).", "r²SCAN relaxation of the stack in our DFT code, 10 runs (389 atoms): 384 to 1,148 s each on 16 vCPUs (Intel Xeon)."]}